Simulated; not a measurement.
{"formula": "SrZn(SeO3)2", "space_group": "P2_1/c", "property": "spin–orbit splittings at the band edges", "method": {"name": "r²SCAN with spin–orbit coupling", "program": "dft", "known_error": "In our tests on 11 semiconductors with no atom heavier than tellurium, r²SCAN's split-off energies were typically 5% under the measured ones (in Carrier and Wei, arXiv:cond-mat/0403409), while its gaps are usually too narrow, and its spin splittings have had only one test against measurement (Sakano et al., arXiv:1205.3005)."}, "notes": ["The bands, and so the gap, were made self-consistent with spin–orbit coupling, with no atom moved.", "The crystal has an inversion, which with time reversal keeps every level twofold, so no band's spins are split.", "Coordinates of k are in the reciprocal axes of the conventional cell.", "The remaining notes are on the crystal's structure and ground state.", "The gap in r²SCAN is typically 20 to 30% too narrow, by our tests."], "values": {"r²SCAN_gap_without_the_coupling_eV": 4.88, "r²SCAN_gap_with_the_coupling_eV": 4.87, "valence_top_at": "near k = (0.31, 0, 0.1)", "conduction_bottom_at": "near k = (0.12, 0, 0.37)", "valence_spin_splitting_meV": 0, "valence_spin_splitting_coefficient_α_eV_Å": 0, "conduction_spin_splitting_meV": 0, "conduction_spin_splitting_coefficient_α_eV_Å": 0}, "structure": {"cell": {"a": 4.511, "b": 14.936, "c": 10.025, "beta": 111.47}, "sites": [["Sr", "4e", 0.215, 0.1172, 0.4562], ["Zn", "4e", 0.0065, 0.1495, 0.7716], ["Se", "4e", 0.1295, 0.6949, 0.4394], ["Se", "4e", 0.4718, 0.504, 0.7221], ["O", "4e", 0.0828, 0.2113, 0.9506], ["O", "4e", 0.1006, 0.5186, 0.727], ["O", "4e", 0.1589, 0.1839, 0.2211], ["O", "4e", 0.2246, 0.6938, 0.9263], ["O", "4e", 0.3326, 0.5363, 0.1099], ["O", "4e", 0.4192, 0.115, 0.752]], "relaxed_in": "r²SCAN", "starting_structure": "a measured one from the Crystallography Open Database"}, "ground_state": {"method": "r²SCAN", "program": "dft", "energy_above_hull_meV_per_atom": 0, "magnetic_order": "none"}, "notes_on_the_results": {"notes": ["Without the coupling, neither edge is a threefold level that lies clear of the other bands, so no split-off energy is given."]}, "run_times": {"this_property": ["r²SCAN+SOC single point with band energies (40 atoms, 16 k-points, with a search for the band edges over many further k-points): 50 s on 16 vCPUs (AMD EPYC)."]}}